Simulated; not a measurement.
{"formula": "NaSrBO3", "space_group": "P2_1/c", "property": "surface energy and band edges", "of": {"face": "(0 0 1)", "termination": "Na, with O at 0.59 Å beneath it as cut"}, "method": {"name": "r²SCAN on a slab, with HSE06 for the band edges that are marked so", "program": "dft", "known_error": "In our tests on ten faces, ionisation energies were on average 0.4 eV off in HSE06 and 0.8 in r²SCAN, and up to 1.1 and 1.7 too low (MgO), and seven faces' affinities 0.3 and 0.4 eV off on average, and up to 0.9 and 1.2; the surface energy is untested."}, "notes": ["The cut breaks 12.2 Na–O (2.28 to 2.38 Å) and 12.2 Sr–O (2.59 to 2.82 Å) bonds per nm², for the two new faces together.", "The slab is bare and stoichiometric. A learned potential (PET-OMat) chose its cut and starting positions, from which r²SCAN relaxed it, with its middle held. A reconstruction may have been missed.", "The remaining notes are on the crystal's structure and ground state.", "The gap in r²SCAN is typically 20 to 30% too narrow, by our tests."], "caution": "Some of these results are doubtful; see the notes after them.", "values": {"surface_energy_J_per_m2": 0.67, "ionisation_energy_eV": 4.33, "electron_affinity_eV": -0.27, "ionisation_energy_hse06_eV": 5.14, "electron_affinity_hse06_eV": -0.54, "tensile_surface_stress_averaged_over_directions_N_per_m": -0.3, "outer_atoms_move_out_from_slab_middle_A": {"Na": -0.14}}, "structure": {"cell": {"a": 5.32, "b": 9.24, "c": 6.033, "beta": 100.67}, "sites": [["Na", "4e", 0.2432, 0.2415, 0.4648], ["Sr", "4e", 0.2537, 0.5858, 0.2832], ["B", "4e", 0.2523, 0.5808, 0.7612], ["O", "4e", 0.0705, 0.645, 0.8647], ["O", "4e", 0.2275, 0.0607, 0.1882], ["O", "4e", 0.4599, 0.6581, 0.7175]], "relaxed_in": "r²SCAN", "starting_structure": "a calculated one from the Materials Project", "slab": {"atoms": 144, "thickness_A": 17.8, "surface_cell": {"a": 9.24, "b": 10.64, "gamma": 90.0}}}, "ground_state": {"method": "r²SCAN", "program": "dft", "energy_above_hull_meV_per_atom": 0, "magnetic_order": "none"}, "notes_on_the_results": {"notes": ["Relaxing doubles the face's cell.", "It moves O atoms by up to 1.8 Å, so the values are of a face that has rearranged, and may no longer end as it was cut.", "The slab's lowest empty level lies 0.9 eV below the crystal's conduction band. It isn't counted as a state of the face, since it is bound by under 0.7 eV, if at all, and so probably spreads into the vacuum.", "Another cut of this face gives 0.7 J/m²."]}, "run_times": {"this_property": ["The learned potential PET-OMat, first guess at the structure, which DFT may not use (24 atoms): 8 s on 4 vCPUs (AMD EPYC).", "The learned potential PET-OMat, screening and relaxations of candidate slabs, 3 runs (at most 128 atoms): from 2.3 min (1 face) to 11 min (15 faces) on 16 vCPUs, summing to 16 min.", "r²SCAN relaxation in a fixed cell, 2 runs (cell with vacuum): 4 s (48 atoms, 8 k-points, 6 steps) and 4 s (96 atoms, 4 k-points, 5 steps) on one H100 GPU.", "r²SCAN single point (48 atoms, 12 k-points, cell with vacuum): 14 s on 16 vCPUs (AMD EPYC).", "r²SCAN single point, 4 runs: from 7 s to 18 s (both of those: 24 atoms, 60 k-points) on 4 vCPUs, summing to 48 s.", "r²SCAN single point (96 atoms, 6 k-points, cell with vacuum): 4 s on one H100 GPU.", "r²SCAN relaxation in a fixed cell, 6 runs (cell with vacuum): from 21 s (48 atoms, 6 k-points, 5 steps) to 1.8 min (144 atoms, 4 k-points, 7 steps) on 16 vCPUs, summing to 4.9 min.", "r²SCAN single point, 8 runs (cell with vacuum): from 6 s (48 atoms, 6 k-points) to 51 s (72 atoms, 16 k-points) on 16 vCPUs, summing to 3.7 min.", "r²SCAN single point, 2 runs (48 atoms, cell with vacuum): 32 s (4 k-points) and 38 s (6 k-points) on 4 vCPUs (Intel Xeon).", "r²SCAN single point with band energies, 4 runs (cell with vacuum): from 33 s (72 atoms, 12 k-points, bands at 22 k-points) to 2.9 min (144 atoms, 6 k-points, bands at 14 k-points) on 16 vCPUs, summing to 6.3 min.", "r²SCAN single point with band energies, 2 runs (24 atoms, bands at 1 k-point): 9 s (18 k-points) and 12 s (32 k-points) on 4 vCPUs (Intel Xeon).", "HSE06 single point with band energies (24 atoms, 18 k-points, bands at 2 k-points): 20 s on 16 vCPUs (Intel Xeon).", "HSE06 single point, 4 runs (cell with vacuum): from 24 s (48 atoms, 4 k-points) to 4.5 min (96 atoms, 4 k-points) on 16 vCPUs, summing to 6.8 min.", "Together these used 10 vCPU-hours and 12 s of an H100.", "These runs were for 4 cuts of its faces together."]}}